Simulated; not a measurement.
{"formula": "Na2CeAcS4", "space_group": "P2/m", "property": "refractive index and optical absorption", "method": {"name": "r²SCAN+rVV10 by independent particles, moved to HSE06's gap, without excitons, local fields, phonons or spin–orbit coupling", "program": "dft", "known_error": "We have no test on magnets, and in our tests on 54 other crystals with direct gaps over 1.2 eV, it missed the refractive index measured below the gap by 3% on average."}, "notes": ["Spin–orbit coupling, which is left out, splits a partly filled f shell, and may change the gap and this spectrum markedly.", "The onsets share the error of HSE06's gap. We have no test on such magnets, and in our tests on 44 magnetic insulators of 3d metals HSE06 missed the measured gap by 0.7 eV on average.", "Coordinates of k are in the reciprocal axes of the conventional cell.", "The remaining notes are on the crystal's structure and ground state.", "r²SCAN leaves the 4f electron of trivalent Ce at the Fermi level, which can make an insulator a metal. A partly filled 4f shell has several states in r²SCAN, and a calculation can end in one that is up to 0.1 eV per atom above the lowest.", "r²SCAN+rVV10 can choose the wrong magnetic order, or give one to a crystal that really has none."], "caution": "Some of these results are doubtful; see the notes after them.", "values": {"refractive_index_at_long_wavelengths": 2.04, "electronic_permittivity": 4.17, "refractive_index_at_589_nm": 2.1, "refractive_index_at_589_nm_by_polarisation": {"perpendicular to the bc plane": 2.02, "along b": 2.13, "along c": 2.13}, "birefringence_at_long_wavelengths": 0.096, "birefringence_at_589_nm": 0.107, "abbe_number": 26, "onset_of_direct_absorption_at_1_per_μm_eV": 3.12, "onset_above_band_gap_eV": 0.06, "onset_of_direct_absorption_at_10_per_μm_eV": 5.38, "direct_absorption_at_589_nm_per_μm": 0, "efficiency_of_an_ideal_solar_cell_0.5_μm_thick_by_direct_absorption_percent": 2.3}, "structure": {"cell": {"a": 7.018, "b": 4.249, "c": 7.369, "beta": 110.53}, "sites": [["Na", "1a", 0, 0, 0], ["Na", "1f", 0, 0.5, 0.5], ["Ce", "1e", 0.5, 0.5, 0], ["Ac", "1g", 0.5, 0, 0.5], ["S", "2m", 0.2611, 0, 0.7622], ["S", "2n", 0.2565, 0.5, 0.2422]], "relaxed_in": "r²SCAN+rVV10", "starting_structure": "a calculated one from the Alexandria database"}, "ground_state": {"method": "r²SCAN+rVV10", "program": "dft", "energy_above_hull_meV_per_atom": 10, "magnetic_order": "ferromagnetic", "kind_of_order_is_decided_in_this_method": false}, "notes_on_the_results": {"notes": ["Every transition is moved up by 2.14 eV, which makes the least direct gap 3.07 eV, as in HSE06. That is also its band gap, to within 0.02 eV.", "The transition across r²SCAN+rVV10's least direct gap, at the zone-boundary point k = (0.5, 0.5, 0), is forbidden or nearly so: its Kane energy 2|p|²/m is under 0.01 eV. The first transition at that point whose mean Kane energy is 1 eV or more lies 2.67 eV higher.", "Some polarisation reaches 1 per μm at 3.07 eV, but from 4.55 to 5.09 eV none does, and only at 5.21 eV do they all. The first polarisation lies at 39° from c and the last at 41° from c, 3° apart. In between, the strongest absorption falls back to 0.47 per μm, at 4.88 eV.", "Up to 10 eV, the mean ε₂, smoothed by 0.1 eV, has peaks of 5.2 at 6.4 eV and 8.0 at 9.0 eV.", "Sunlight (AM1.5G) offers 1.5 mA/cm² above the band gap of 3.06 eV, of which a film 500 nm thick on a mirror, with no reflection at its front, absorbs 0.9. With only the radiative loss of a perfect absorber with that gap, a film's efficiency would be 2.3%. That is as uncertain as the absorption near the edge.", "The shift exceeds the gap that it corrects, so the strength of the absorption near the edge is uncertain. Where that absorption is strong, the index is uncertain too, even at long wavelengths. In a magnet one shift for all transitions is crude, and those within an ion's own shell, which colour many such crystals, are missing. r²SCAN+rVV10 misplaces the f levels of Ce, so the transitions from or to them are unreliable.", "A weaker band lies below the main absorption, and the onset at 1 per μm may be either's.", "The remaining notes are on the crystal's structure and ground state.", "The magnetic order is undecided, since the lowest states are too close to rank with confidence.", "The gap depends on the order: in r²SCAN+rVV10 and on the same k-points, another state, with opposed spins and no net moment, has a gap that is 0.11 eV wider.", "Beside the open 4f shell of trivalent Ce, the gap in r²SCAN+rVV10 usually opens at the 4f levels, and one of this size was typically a third of HSE06's in our tests."]}, "run_times": {"this_property": ["HSE06 single point with band energies (8 atoms, 45 k-points, bands at 9 k-points, spin-polarised): 4.4 min on 16 vCPUs (AMD EPYC).", "r²SCAN+rVV10 single point with independent-particle optics, 2 runs (8 atoms, 240 k-points, spin-polarised): 24 s (1 k-point for the optics, 37 empty bands) and 5.1 min (62 empty bands, k·p interpolation between the k-points) on 16 vCPUs.", "Together these used 2.6 vCPU-hours."]}}